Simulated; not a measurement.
{"formula": "Sr2NiTiO6", "space_group": "Fm-3m", "property": "refractive index and optical absorption", "method": {"name": "r²SCAN+U by independent particles, moved to HSE06's gap, without excitons, local fields, phonons or spin–orbit coupling", "program": "dft"}, "notes": ["The onsets share the error of HSE06's gap. In our tests on eight compounds of Cr, Fe, Co or Ni without moments, HSE06's gap was always wider than the measured one, by 0.5 to 2.3 eV, about as much as it lay above plain r²SCAN's.", "The remaining notes are on the crystal's structure and ground state.", "In a compound of low-spin Fe, Co or Ni without moments, the gap in r²SCAN+U can be too wide as well as too narrow."], "caution": "Some of these results are doubtful; see the notes after them.", "structure": {"cell": {"a": 7.644}, "sites": [["Sr", "8c", 0.25, 0.25, 0.25], ["Ni", "4a", 0, 0, 0], ["Ti", "4b", 0.5, 0.5, 0.5], ["O", "24e", 0.2453, 0, 0]], "relaxed_in": "r²SCAN+U (U = 2.4 eV on Ni and 1.4 eV on Ti)", "starting_structure": "a calculated one from the Alexandria database"}, "values": {"refractive_index_at_long_wavelengths": 2.76, "electronic_permittivity": 7.6, "refractive_index_at_589_nm": 4.14, "abbe_number": null, "onset_of_direct_absorption_at_1_per_μm_eV": 2.06, "onset_above_band_gap_eV": 0.44, "onset_of_direct_absorption_at_10_per_μm_eV": 2.12, "direct_absorption_at_589_nm_per_μm": 6.6, "efficiency_of_an_ideal_solar_cell_0.5_μm_thick_by_direct_absorption_percent": 16.9}, "ground_state": {"method": "r²SCAN+U", "program": "dft", "energy_above_hull_meV_per_atom": 68, "magnetic_order": "none"}, "notes_on_the_results": {"notes": ["The shift to HSE06's gap, of 1.07 eV, is probably set by d or f levels. It would then be false for the other transitions, and this spectrum far from the real one.", "Every transition is moved up by 1.07 eV, which makes the least direct gap 1.62 eV, as in HSE06. That is also its band gap.", "The transition across r²SCAN+U's least direct gap, at Γ, is forbidden or nearly so: its Kane energy 2|p|²/m is under 0.01 eV. The first transition at that point whose mean Kane energy is 1 eV or more lies 0.47 eV higher.", "Direct absorption that is under 1 per μm, but can still matter in a thick piece, begins at the least direct gap of 1.62 eV.", "Up to 9 eV, the mean ε₂, smoothed by 0.1 eV, has peaks of 10 at 2.8 eV, 6.0 at 4.7 eV, 13 at 5.8 eV and 1.0 at 8.1 eV.", "Light of 589 nm lies above the direct gap, so the index there is the real part of a complex one, which we haven't tested and which can change fast with the wavelength. The index doesn't rise from 656 nm to 486, where it is 3.37 and 3.29, so it has no Abbe number.", "Sunlight (AM1.5G) offers 24.8 mA/cm² above the band gap of 1.62 eV, of which a film 500 nm thick on a mirror, with no reflection at its front, absorbs 14.1. With only the radiative loss of a perfect absorber with that gap, a film's efficiency would be 16.9%. That is as uncertain as the absorption near the edge.", "The shift exceeds the gap that it corrects, so the strength of the absorption near the edge is uncertain.", "If this gap lies between the filled and the empty d levels of Ni, HSE06 may overstate it, since in pyrite it sets such levels over 1 eV farther apart than GW does (Zhang and Jiang, 2021, Front. Chem. 9, 747972). The onsets would then be too high, and the index too low."], "on_the_method": {"known_error": "In our test on pyrite, in which so large a shift was set by d levels, this method put the edge of absorption over 1 eV too high."}}, "run_times": {"this_property": ["HSE06 single point with band energies (10 atoms, 5×5×5 k-mesh, bands at 2 k-points): 11 s on 16 vCPUs (AMD EPYC).", "r²SCAN+U single point with independent-particle optics (10 atoms, 7×7×7 k-mesh, 90 bands, k·p interpolation between the k-points): 40 s on 4 vCPUs (AMD EPYC).", "r²SCAN+U single point with independent-particle optics (10 atoms, 7×7×7 k-mesh, 1 k-point for the optics, 33 empty bands): 11 s on 4 vCPUs (AMD EPYC).", "Together these used 6.3 vCPU-minutes."]}}